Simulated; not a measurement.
{"formula": "BaPd4BiP2", "space_group": "P4/mmm", "property": "Bader charges", "method": {"name": "r²SCAN, with Bader's analysis of the density", "program": "our DFT code", "known_error": "In our tests on over 100 crystals, our DFT code's and VASP's mean charges of an element differed by 0.01 e in the median, and by about 0.3 e at most, in perchlorates, where our DFT code's match a calculation with all the electrons."}, "notes": ["A Bader charge is not an oxidation state: in a salt it's usually smaller, and in an alloy it also counts how the atoms share the space.", "Our own script averages the atoms' charges, and gives any maximum of the density on a bond between two like atoms of a non-metal or metalloid to those atoms.", "Electrons between the atoms, as in an electride, count as an atom's unless the density has a maximum there.", "The values leave out spin–orbit coupling."], "structure": {"cell": {"a": 4.171, "c": 9.846}, "sites": [["Ba", "1a", 0, 0, 0], ["Pd", "4i", 0, 0.5, 0.3016], ["Bi", "1b", 0, 0, 0.5], ["P", "2h", 0.5, 0.5, 0.1922]], "relaxed_in": "r²SCAN", "starting_structure": "a calculated one from the Alexandria database"}, "values": {"mean_charges_e": {"Ba": 1.39, "Pd": -0.25, "Bi": 0.51, "P": -0.45}, "mean_basin_volumes_Å3": {"Ba": 26.7, "Pd": 19.6, "Bi": 24.2, "P": 21.1}}, "ground_state": {"method": "r²SCAN", "program": "our DFT code", "energy_above_hull_meV_per_atom": 80, "magnetic_order": "none"}, "run_times": {"this_property": ["Our DFT code, r²SCAN single point with Bader charges (8 atoms, 576 k-points): 18 s on 4 vCPUs (AMD EPYC)."]}}